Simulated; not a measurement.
{"formula": "Na2NpI6", "space_group": "R-3", "property": "band gap", "method": {"name": "HSE06, without phonons or spin–orbit coupling", "program": "dft", "known_error": "We have no test on such magnets, and in our tests on four magnetic dioxides of actinides HSE06 missed the measured gap by 0.3 eV on average."}, "notes": ["Whether the gap is direct is judged in the zone of the magnetic cell, which is twice as large as the crystal's primitive cell and folds its bands.", "Spin–orbit coupling, which is left out, splits a partly filled f shell, and may change this gap markedly.", "The remaining notes are on the crystal's structure and ground state.", "A partly filled 5f shell has several states in r²SCAN, and a calculation can end in one that is up to 0.1 eV per atom above the lowest, with another gap and another ranking of the magnetic orders.", "The ground state's moments on neptunium are the spins alone, without the orbital moments that spin–orbit coupling brings. The real moments on neptunium, and their order, may be quite different, or they may vanish.", "r²SCAN puts the filled 5f levels of neptunium too high and the empty ones too low, so the real gap may be much wider than r²SCAN's, as it was by 1.5 to 2 eV in our tests of three dioxides.", "r²SCAN+rVV10 can choose the wrong magnetic order, or give one to a crystal that really has none."], "caution": "The crystal's structure or ground state is in some doubt; see the notes after the results.", "values": {"band_gap_eV": 2.31, "gap_type": "indirect", "least_direct_gap_eV": 2.37, "band_gap_with_spin_orbit_eV": null}, "structure": {"cell": {"a": 7.695, "c": 20.71}, "sites": [["Na", "6c", 0, 0, 0.3305], ["Np", "3a", 0, 0, 0], ["I", "18f", -0.0064, 0.3128, 0.9146]], "relaxed_in": "r²SCAN+rVV10", "starting_structure": "a calculated one, made by putting other elements into a structure from the Materials Project or the Crystallography Open Database and relaxing it with the learned potential PET-OMat"}, "ground_state": {"method": "r²SCAN+rVV10", "program": "dft", "energy_above_hull_meV_per_atom": 0, "band_gap_eV": 1.43, "band_gap_with_spin_orbit_eV": 1.31, "magnetic_order": "antiferromagnetic"}, "notes_on_the_results": {"notes": ["HSE06 with spin–orbit coupling isn't set up here for magnets. The change that the coupling makes in r²SCAN+rVV10 would leave a gap of 2.19 eV, but what it does to this partly filled shell there needn't hold in HSE06.", "The remaining notes are on the crystal's structure and ground state.", "The spins lie 7.7 Å or more apart and hardly couple, so they would be paramagnetic at all but the lowest temperatures.", "The ground state's band edges weren't searched for again with spin–orbit coupling, so its gap with that may be too wide."]}, "run_times": {"this_property": ["HSE06 single point with band energies, 2 runs (18 atoms, 12 k-points, bands at 9 k-points, spin-polarised): 16 to 20 min each on 32 vCPUs (Intel Xeon).", "PBEsol+U single point, 2 runs (18 atoms, 6 k-points, spin-polarised): 36 to 74 s each on 4 vCPUs (Intel Xeon).", "PBEsol+U search for the lowest filling of the orbitals (18 atoms, 6 k-points, spin-polarised, light settings): 3.0 min on 4 vCPUs (Intel Xeon).", "Together these used 20 vCPU-hours."]}}